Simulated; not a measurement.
{"formula": "Y2Pt2Ga3", "space_group": "C2/m", "property": "orbital make-up of the electronic states", "method": {"name": "r²SCAN, with Löwdin's projections of the states", "program": "our DFT code", "known_error": "In our tests on 61 crystals, our DFT code and VASP agreed within 0.05 eV on a centre and 1 point on a share nine times in ten, but another choice of orbitals often changes a share by 10 to 60% of itself, and typically moves a centre by 0.1 eV, or by 0.3 for an early metal's d and 0.7 for a metal's p."}, "notes": ["Our DFT code projects the states on free atoms' orbitals, made orthogonal by Löwdin's method, and our own script averages over energy, so counts and shares are approximate.", "A shell's centre is the mean energy of the middle 80% of its filled states, over all its element's atoms, and its marks are the means around their 10% and 90% points. Its count includes its share of the bonds, so a formally empty shell has one too.", "Energies are from the Fermi level, and states are counted down to −12 eV, or −17 for Y 4d, Ga 4s and Ga 4p. A shell may have gaps between its marks, so its centre is a mean and needn't be a level. Weight in a distant band can pull a mark far out, and the centre too.", "Densities of states are of both spins, and are converged to about 5%, except beside narrow peaks and in dips. Those at the Fermi level are averaged over about 0.1 eV, so beside a steep edge they take in its tail.", "The rest of the states lies in shells that aren't named, such as most elements' outer s, or in no orbital, as between the atoms. Most metals' empty p shells aren't projected on, so their neighbours' counts and shares take in part of that weight.", "The d shell of Y is wide enough to take in part of the neighbours' states, so its weight in the filled states and at the Fermi level can be too high.", "These states are calculated without spin–orbit coupling, which would split Pt 5d."], "structure": {"cell": {"a": 10.122, "b": 4.293, "c": 6.67, "beta": 113.69}, "sites": [["Y", "4i", 0.3495, 0, 0.2252], ["Pt", "4i", 0.3586, 0, 0.7803], ["Ga", "2a", 0, 0, 0], ["Ga", "4i", 0.1156, 0, 0.4395]], "relaxed_in": "r²SCAN", "starting_structure": "a calculated one from the Alexandria database"}, "values": {"filled_shells": {"Y 4d": {"electrons_per_atom": 2.0, "centre_eV": -2.57, "lower_mark_eV": -6.7, "upper_mark_eV": -0.2}, "Pt 5d": {"electrons_per_atom": 8.9, "centre_eV": -3.75, "lower_mark_eV": -5.1, "upper_mark_eV": -2.2}, "Ga 4s": {"electrons_per_atom": 1.1, "centre_eV": -6.91, "lower_mark_eV": -9.4, "upper_mark_eV": -1.9}, "Ga 4p": {"electrons_per_atom": 2.3, "centre_eV": -3.31, "lower_mark_eV": -7.3, "upper_mark_eV": -0.5}}, "states_at_the_fermi_level_per_eV_per_atom": 0.56, "mean_states_per_eV_per_atom_in_ranges_from_the_fermi_level": {"−1.5 to 0 eV": 0.5, "−0.3 to 0 eV": 0.66, "0 to 0.3 eV": 0.5, "0 to 1.5 eV": 0.4}, "shares_at_the_fermi_level_percent": {"Y 4d": 43, "Ga 4p": 32, "Pt 5d": 13, "Ga 4s": 3, "the rest": 9}, "states_at_the_fermi_level_per_eV_per_atom_of_its_element": {"Y 4d": 0.84, "Pt 5d": 0.26, "Ga 4s": 0.042, "Ga 4p": 0.42}}, "ground_state": {"method": "r²SCAN", "program": "our DFT code", "energy_above_hull_meV_per_atom": 93, "magnetic_order": "none"}, "notes_on_the_results": {"notes": ["Within 1.5 eV of the Fermi level the density of states, per eV and atom and averaged over about 0.1 eV, is highest (0.70) at −0.15 eV. It stays above half of that from −1.88 to +0.42 eV, which reaches beyond those 1.5 eV. Within 1.5 eV of the Fermi level it is lowest (0.26) at +0.80 eV."]}, "run_times": {"this_property": ["Our DFT code, r²SCAN single point with density of states (7 atoms, 486 k-points, 3,179-point k-mesh for the density of states): 37 s on 16 vCPUs (Intel Xeon)."]}}